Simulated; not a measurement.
{"film": "amorphous Ga₂O₃", "defect": "an oxygen vacancy", "method": "Plane-wave PAW DFT in VASP 6.6.1, with the potentials In_d, Ga_d_GW, Zn, O and H, at 450 eV, in a periodic amorphous cell of about 72 metal atoms, made self-consistent at the one k-point (¼, ¼, ¼). Each run begins with a rough one in PBEsol, which in a charged cell gives a BRMIX warning, as it starts from neutral atoms. Every run is a single point at a structure that r²SCAN relaxed in our DFT code, in a cell that a learned potential had quenched. A defect's structure is a minimum from a search about one site. It needn't be the lowest there, nor its charge the stable one. The cell has one defect for about 100 O, and a uniform background cancels any charge. Its O are matched to the perfect film's by the least movement, which also names any vacant site, and a distance from the defect is from the nearest of that site and its H. r²SCAN and LAK are meta-GGAs, and HSE06 is a screened hybrid. A hyperfine coupling, as ESR or ENDOR sees it, is between the cell's one unpaired electron and a nucleus, with the atoms at rest, scalar relativity and no spin–orbit coupling. It has an isotropic (Fermi contact) part and a dipolar one, and its principal values include both. The core's polarisation is included for O, and left out for the metals. The nuclear g-factors are 5.586 for ¹H, −0.758 for ¹⁷O, 1.231 for ¹¹⁵In, 1.344 for ⁶⁹Ga and 0.350 for ⁶⁷Zn, from PySCF's table. An atom's spin is that within its own sphere, so the atoms' spins add up to less than one, and H's small sphere holds only about 37% of a neutral H atom's. The spread is the share of the atoms over which the spin lies, by the participation ratio of their spins' sizes. The pattern's standard deviation is that in field of all the ESR lines together, resolved splittings included, from the couplings of all the cell's In, Ga and H, taken as those isotopes, over all directions, at a g of 2 and in a much greater field. It isn't one line's width, and where one nucleus gives most of it, ESR may see separate lines. In, Ga and Zn count as bonded to O within 2.65, 2.35 and 2.5 Å, and to H within 2.45, 2.2 and 2.25, and H to O within 1.3.", "film's_making": "The film is modelled by 8 cubic, periodic and stoichiometric cells of 180 atoms, with no surface and no hydrogen of their own. A learned potential cooled each from a melt, at 10 K/ps from 1,900 to 700 K, at no pressure. r²SCAN relaxed the cells to zero pressure, though a cube keeps a shear stress of about 1 GPa, and aged them: it put a vacancy (neutral, and +2) or a proton at each O, or a hydride beside each metal atom, relaxed, undid that and relaxed again, and kept any form that was over 0.04 eV lower with no O–O or metal–metal bond. A wider search can still find lower ones. A sputtered or ALD film isn't made so, and its structure may differ.", "known_errors": "Such a form is almost never the stable one, and many sites have none. Of about 2,100, 99% lay over the mean of the two neighbouring charges in HSE06, and a neutral H atom by 1.7 to 3.2 eV. In eight small radicals in r²SCAN, each element's largest principal values were on average within 3% of those of PySCF with all electrons. In another, whose spin lies in a p orbital of O, r²SCAN's isotropic part there was 50% too large, and HSE06's 4%. At a Zn with spin in its d shell, the core's term that is left out can exceed the isotropic coupling. In six defects' cells in r²SCAN, four k-points moved the largest isotropic coupling by at most 3%, though in three the gap closed, so a larger cell, which wasn't tried, might not hold the electron so. LAK's and HSE06's values are at r²SCAN's structure, and would differ at their own. No second code has repeated a film.", "lab_check": "Against the largest principal values at ten nuclei, of interstitial Zn in ZnSe, H in CaF₂, muonium in MgO and the radicals ZnH, GaO and InO, HSE06's median miss was 5%, with eight within 30%, which passes our bars of 15% and three quarters. r²SCAN's was 5%, and LAK's 6%. But the only Ga and In among them, in GaO and InO, were 46 and 68% too small in HSE06, 30 and 44% in r²SCAN, and 10 and 12% in LAK. We found no measured coupling of a vacancy, or in a film.", "series": "Hyperfine couplings: oxygen vacancies in amorphous Ga₂O₃", "cell": {"name": "cell 4, site 93", "atoms_with_no_defect": "Ga72 O108", "side_Å": 12.82, "film's_density_g/cm³": 5.26}, "charge": "+1", "metals_about_the_vacant_site_in_the_perfect_film": "Ga4", "atoms_within_4_Å_of_the_defect_or_described_below,_by_their_numbers_in_this_cell,_xyz_in_Å": "the vacant site: 0.00 0.00 0.00; Ga 41: 0.91 1.31 0.59; Ga 31: 0.83 -1.64 0.96; Ga 38: 0.12 -0.91 -2.00; O 113: 1.39 -1.55 -0.80; O 94: -0.90 1.98 0.69; Ga 45: -2.02 1.03 -0.47; O 88: -0.78 -1.15 1.94; O 131: -1.49 0.00 -1.93; O 176: 1.06 0.82 -2.37; O 110: 1.32 1.02 2.39; O 139: -3.10 -0.07 0.46; O 79: 1.92 2.68 0.07; O 134: -1.00 -2.64 -1.73; Ga 10: -2.50 -0.40 2.18; O 135: 0.08 -3.34 1.01; O 125: 2.34 -1.67 2.00; Ga 7: 2.86 0.44 -2.59; Ga 16: -0.14 -3.86 -0.72; O 99: 1.03 -1.76 -3.37; O 157: -2.78 2.48 -1.30; Ga 49: 2.15 -0.36 3.30; Ga 14: -1.15 3.61 1.65; Ga 1: 2.44 -2.74 -2.19", "about_this_form": ["A wider search in r²SCAN has since found a lower form at this site and charge."], "electrons": "one more than O²⁻, OH⁻, H⁻ and H₂ need", "spin's_spread": {"r²SCAN": 0.03, "LAK": 0.03, "HSE06": 0.027}, "atom_with_the_most_spin_in_its_sphere": {"r²SCAN": "Ga 41", "LAK": "Ga 41", "HSE06": "Ga 41"}, "nuclei,_which_are_any_H_and_the_atoms_with_the_most_spin_or_contact_density": [{"nucleus": "⁶⁹Ga of atom 41", "neighbours": "O at 1.78, 1.88 and 1.93 Å; nearest metal Ga at 2.97 Å", "from_the_defect_Å": 1.7, "in_the_perfect_film": "O at 1.77, 1.85, 1.86 and 1.87 Å; nearest metal Ga at 2.90 Å", "moved_from_there_Å": 0.24, "spin_in_s,_p_and_d": {"r²SCAN": "0.136 0.125 0.003", "LAK": "0.140 0.124 0.001", "HSE06": "0.139 0.126 0.006"}, "isotropic_coupling_MHz": {"r²SCAN": 2652, "LAK": 2763, "HSE06": 2678}, "principal_values_MHz": {"r²SCAN": [2573, 2575, 2807], "LAK": [2680, 2681, 2928], "HSE06": [2597, 2598, 2837]}}, {"nucleus": "¹⁷O of atom 113", "neighbours_(and_how_many_O_each_metal_has)": "Ga at 1.85 Å (4 O), Ga at 1.86 Å (5 O), Ga at 2.11 Å (6 O)", "from_the_defect_Å": 2.23, "in_the_perfect_film": "Ga at 1.91 Å (6 O), Ga at 1.92 Å (6 O), Ga at 1.93 Å (5 O)", "moved_from_there_Å": 0.25, "spin_in_s,_p_and_d": {"r²SCAN": "0.008 0.056 0.000", "LAK": "0.008 0.060 0.000", "HSE06": "0.008 0.052 0.000"}, "isotropic_coupling_MHz": {"r²SCAN": -69.0, "LAK": -70.9, "HSE06": -68.8}, "principal_values_MHz": {"r²SCAN": [-57.1, -57.7, -92.1], "LAK": [-59.1, -59.8, -93.8], "HSE06": [-57.2, -57.9, -91.4]}}, {"nucleus": "¹⁷O of atom 79", "neighbours_(and_how_many_O_each_metal_has)": "Ga at 1.78 Å (4 O), Ga at 1.78 Å (3 O)", "from_the_defect_Å": 3.3, "in_the_perfect_film": "Ga at 1.77 Å (4 O), Ga at 1.78 Å (4 O)", "moved_from_there_Å": 0.16, "spin_in_s,_p_and_d": {"r²SCAN": "0.003 0.053 0.000", "LAK": "0.003 0.055 0.000", "HSE06": "0.003 0.051 0.000"}, "isotropic_coupling_MHz": {"r²SCAN": -28.0, "LAK": -30.3, "HSE06": -25.9}, "principal_values_MHz": {"r²SCAN": [-16.4, -17.3, -50.3], "LAK": [-19.2, -20.0, -51.8], "HSE06": [-14.7, -15.6, -47.3]}}, {"nucleus": "⁶⁹Ga of atom 31", "neighbours": "O at 1.84, 1.85, 1.86 and 1.95 Å; nearest metal Ga at 2.94 Å", "from_the_defect_Å": 2.07, "in_the_perfect_film": "O at 1.86, 1.86, 1.93, 1.94 and 2.08 Å; nearest metal Ga at 2.92 Å", "moved_from_there_Å": 0.15, "spin_in_s,_p_and_d": {"r²SCAN": "0.007 0.010 0.009", "LAK": "0.005 0.008 0.008", "HSE06": "0.007 0.011 0.009"}, "isotropic_coupling_MHz": {"r²SCAN": 126, "LAK": 97, "HSE06": 122}, "principal_values_MHz": {"r²SCAN": [113, 115, 149], "LAK": [84, 86, 122], "HSE06": [109, 111, 146]}}, {"nucleus": "⁶⁹Ga of atom 14", "neighbours": "O at 1.84, 1.84, 1.86 and 1.90 Å; nearest metal Ga at 3.16 Å", "from_the_defect_Å": 4.13, "in_the_perfect_film": "O at 1.83, 1.83, 1.84 and 1.87 Å; nearest metal Ga at 3.13 Å", "moved_from_there_Å": 0.14, "spin_in_s,_p_and_d": {"r²SCAN": "0.006 0.005 0.001", "LAK": "0.005 0.005 0.001", "HSE06": "0.005 0.005 0.001"}, "isotropic_coupling_MHz": {"r²SCAN": 119, "LAK": 106, "HSE06": 104}, "principal_values_MHz": {"r²SCAN": [115, 116, 127], "LAK": [102, 102, 114], "HSE06": [100, 100, 111]}}, {"nucleus": "⁶⁹Ga of atom 1", "neighbours": "O at 1.89, 1.90, 1.98, 2.02, 2.08 and 2.11 Å; nearest metal Ga at 2.94 Å", "from_the_defect_Å": 4.27, "in_the_perfect_film": "O at 1.90, 1.90, 1.91, 1.99, 2.07 and 2.14 Å; nearest metal Ga at 2.93 Å", "moved_from_there_Å": 0.04, "spin_in_s,_p_and_d": {"r²SCAN": "0.003 0.003 0.002", "LAK": "0.003 0.003 0.002", "HSE06": "0.003 0.003 0.002"}, "isotropic_coupling_MHz": {"r²SCAN": 64.8, "LAK": 57.8, "HSE06": 55.8}, "principal_values_MHz": {"r²SCAN": [61.7, 62.1, 70.6], "LAK": [54.5, 54.8, 64.0], "HSE06": [52.9, 53.2, 61.3]}}], "ESR_pattern's_standard_deviation_mT": {"whole": {"r²SCAN": 106.3, "LAK": 110.7, "HSE06": 107.3}, "without_the_nucleus_that_adds_most": {"r²SCAN": 8.1, "LAK": 6.9, "HSE06": 7.3}}, "run_times": ["r²SCAN single point with spin, and hyperfine couplings, in VASP (179 atoms): 1,692 s on 16 vCPUs (AMD EPYC).", "LAK single point with spin, and hyperfine couplings, in VASP (179 atoms): 1,717 s on 16 vCPUs (AMD EPYC).", "HSE06 single point with spin, and hyperfine couplings, in VASP (179 atoms): 4,492 s on 32 vCPUs (AMD EPYC)."]}